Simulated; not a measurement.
{"formula": "K2Bi2O5", "space_group": "P1", "property": "spin–orbit splittings at the band edges", "method": {"name": "r²SCAN with spin–orbit coupling", "program": "dft", "known_error": "In our tests on 11 semiconductors with no atom heavier than tellurium, r²SCAN's split-off energies were typically 5% under the measured ones (in Carrier and Wei, arXiv:cond-mat/0403409), while its gaps are usually too narrow, and its spin splittings have had only one test against measurement (Sakano et al., arXiv:1205.3005)."}, "notes": ["The bands, and so the gap, were made self-consistent with spin–orbit coupling, with no atom moved.", "Coordinates of k are in the reciprocal axes of the conventional cell.", "The remaining notes are on the crystal's structure and ground state.", "The gap in r²SCAN is typically 20 to 30% too narrow, by our tests."], "caution": "The crystal's structure or ground state is in some doubt; see the notes after the results.", "structure": {"cell": {"a": 5.834, "b": 6.146, "c": 6.22, "alpha": 66.17, "beta": 67.45, "gamma": 62.66}, "sites": [["K", "1a", 0, 0, 0], ["K", "1a", 0.267, 0.2499, 0.2315], ["Bi", "1a", 0.4132, 0.5368, 0.5865], ["Bi", "1a", 0.749, 0.7787, 0.704], ["O", "1a", 0.0378, 0.46, 0.8471], ["O", "1a", 0.0827, 0.8906, 0.4976], ["O", "1a", 0.4567, 0.5979, 0.8764], ["O", "1a", 0.548, 0.0701, 0.8497], ["O", "1a", 0.6808, 0.7893, 0.4015]], "relaxed_in": "r²SCAN", "starting_structure": "a calculated one from the Open Quantum Materials Database"}, "values": {"r²SCAN_gap_without_the_coupling_eV": 2.35, "r²SCAN_gap_with_the_coupling_eV": 2.34, "valence_top_at": "near k = (0.35, 0.61, 0.04)", "conduction_bottom_at": "near k = (0.02, 0.06, −0.02)", "valence_spin_splitting_meV": 11, "conduction_spin_splitting_meV": 36, "conduction_spin_splitting_coefficient_α_eV_Å": 0.25}, "ground_state": {"method": "r²SCAN", "program": "dft", "energy_above_hull_meV_per_atom": 44, "magnetic_order": "none"}, "notes_on_the_results": {"notes": ["Without the coupling, neither edge is a threefold level that lies clear of the other bands, so no split-off energy is given.", "Spins at the valence edge: the band's two branches lie 11 meV apart, with their spins roughly along [3 0 −1]. The edge is a valley away from the k-points at which time reversal makes them meet, so it has no linear coefficient. Of such points the band comes nearest to the edge at the zone-boundary point k = (0.5, 0.5, 0), 49 meV lower, near which its branches part by 2αk, with α of 0.09 eV Å roughly along [3 3 −2], 0.05 roughly along [3 −3 2], and next to nothing at right angles to both.", "Spins at the conduction edge: the band's two branches lie 36 meV apart. The edge lies 0.082 Å⁻¹ from Γ, where time reversal makes them meet, and 8.8 meV lower than the band there. Near Γ they part by 2αk, with a linear coefficient α of 0.25 eV Å roughly along [1 −3 1], 0.14 roughly along [1 0 0], and next to nothing at right angles to both. The spins circle round the point at right angles to k, in Rashba's pattern. Their component along any one axis makes up at most 77% of their squared length, with each direction of k weighted by its splitting squared. Rashba's pattern makes up 92% of the spins' squared length, with the same weights.", "The remaining notes are on the crystal's structure and ground state.", "Learned potentials relaxed some other structures of this formula and put them higher, and DFT didn't calculate them, so one may still be lower."]}, "run_times": {"this_property": ["r²SCAN+SOC single point with band energies (9 atoms, 60 k-points, with a search for the band edges over many further k-points): 43 s on 16 vCPUs (Intel Xeon)."]}}